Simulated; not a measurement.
{"formula": "SmTiO3Cl", "space_group": "C2/m", "property": "orbital make-up of the electronic states", "method": {"name": "r²SCAN, with Löwdin's projections of the states", "program": "our DFT code", "known_error": "In our tests on 61 crystals, our DFT code and VASP agreed within 0.05 eV on a centre and 1 point on a share nine times in ten, but another choice of orbitals often changes a share by 10 to 60% of itself, and typically moves a centre by 0.1 eV, or by 0.3 for an early metal's d and 0.7 for a metal's p."}, "notes": ["Our DFT code projects the states on free atoms' orbitals, made orthogonal by Löwdin's method, and our own script averages over energy, so counts and shares are approximate.", "A shell's centre is the mean energy of the middle 80% of its filled states, over all its element's atoms, and its marks are the means around their 10% and 90% points. Its count includes its share of the bonds, so a formally empty shell has one too.", "What a shell has below the lowest energy that is counted, as in the 2s bands of N, O and F, is left out, so its count can be short.", "Energies are from the valence-band top, and states are counted down to −12 eV. A shell may have gaps between its marks, so its centre is a mean and needn't be a level. Weight in a distant band can pull a mark far out, and the centre too.", "The shares of the highest filled and the lowest empty state are means over any states that are degenerate with them. Those within 0.3 eV can differ, since a flatter band nearby can outweigh that state.", "The rest of the states lies in shells that aren't named, such as most elements' outer s, or in no orbital, as between the atoms. Most metals' empty p shells aren't projected on, so their neighbours' counts and shares take in part of that weight.", "The d shell of Sm is wide enough to take in part of the neighbours' states, so its weight in the filled states can be too high.", "The remaining notes are on the crystal's structure and ground state.", "Sm is calculated as trivalent, with its 4f electrons held in the core, so their moment and levels are left out. Its PAW file is pslibrary's, regenerated with an added f projector that was set by agreement with VASP.", "Sm's empty 4f level may really lie below the conduction band, and narrow the gap.", "The gap in r²SCAN is usually too narrow, unless a real 4f level lies inside it."], "values": {"filled_shells": {"Sm 5d": {"electrons_per_atom": 1.2, "centre_eV": -2.26, "lower_mark_eV": -3.4, "upper_mark_eV": -0.7}, "Ti 3d": {"electrons_per_atom": 1.9, "centre_eV": -2.62, "lower_mark_eV": -3.6, "upper_mark_eV": -1.0}, "O 2p": {"electrons_per_atom": 4.9, "centre_eV": -1.71, "lower_mark_eV": -3.4, "upper_mark_eV": -0.3}, "Cl 3p": {"electrons_per_atom": 5.5, "centre_eV": -1.69, "lower_mark_eV": -2.9, "upper_mark_eV": -0.7}}, "shares_within_0.3_eV_of_the_valence_band_top_percent": {"O 2p": 89, "Cl 3p": 6, "Sm 5d": 2, "Ti 3d": 1, "the rest": 2}, "shares_within_0.3_eV_of_the_conduction_band_bottom_percent": {"Ti 3d": 88, "O 2p": 9, "Sm 5d": 2, "the rest": 2}, "shares_of_the_highest_filled_state_percent": {"O 2p": 79, "Cl 3p": 18, "Sm 5d": 1, "the rest": 2}, "shares_of_the_lowest_empty_state_percent": {"Ti 3d": 88, "O 2p": 8, "Sm 5d": 3}}, "structure": {"cell": {"a": 9.767, "b": 3.945, "c": 10.098, "beta": 106.68}, "sites": [["Sm", "4i", 0.22, 0, 0.2055], ["Ti", "4i", 0.3794, 0, 0.5659], ["O", "4i", 0.1682, 0, 0.4385], ["O", "4i", 0.3519, 0, 0.7408], ["O", "4i", 0.4235, 0, 0.3793], ["Cl", "4i", 0.1124, 0, 0.9033]], "relaxed_in": "r²SCAN", "starting_structure": "a measured one from the Crystallography Open Database"}, "ground_state": {"method": "r²SCAN", "program": "our DFT code", "energy_above_hull_meV_per_atom": 0, "magnetic_order_without_4f_moments": "none"}, "run_times": {"this_property": ["Our DFT code, r²SCAN single point with density of states (12 atoms, 7×7×7 k-mesh, 16×16×16 k-mesh for the density of states): 64 s on 16 vCPUs (AMD EPYC)."]}}